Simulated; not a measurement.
{"formula": "RbK2YCl6", "space_group": "R3", "property": "relaxed structure and formation energy", "method": {"name": "r²SCAN+rVV10", "program": "dft"}, "notes": ["A learned potential took the relaxation's first steps, and DFT finished it. No distortion of lower symmetry was looked for, except any that an order of spins or orbitals brings, so the crystal may be unstable against one.", "The hull is built from a list of measured and predicted phases of these elements, in the same method. Most of those were relaxed by a learned potential and then loosely by DFT, which in a few left the potential's cell as it was.", "In our tests the cohesive energies of 22 transition metals missed by 0.4 eV per atom on average, and a compound carries its elements' errors in proportion.", "A label such as K1 counts that element's sites, in the structure's order.", "The formation energy is relative to bcc Rb, bcc K, hcp Y (ferromagnetic in r²SCAN+rVV10, unlike the real metal; the moments lower that metal by about 40 meV per Y atom) and Cl₂ molecules.", "The gap of a halide in r²SCAN+rVV10 is typically 25 to 35% too narrow, by our tests."], "structure": {"cell": {"a": 7.676, "c": 19.525}, "sites": [["Rb", "3a", 0, 0, 0], ["K", "3a", 0, 0, 0.2077], ["K", "3a", 0, 0, 0.7209], ["Y", "3a", 0, 0, 0.5113], ["Cl", "9b", 0.0024, 0.7317, 0.5961], ["Cl", "9b", 0.0616, 0.3567, 0.1067]], "relaxed_in": "r²SCAN+rVV10", "before_relaxation": {"source": "a calculated one from the Alexandria database", "space_group": "R3", "cell": {"a": 7.78, "c": 20.344}, "sites": [["Rb", "3a", 0, 0, 0], ["K", "3a", 0, 0, 0.2067], ["K", "3a", 0, 0, 0.7174], ["Y", "3a", 0, 0, 0.5108], ["Cl", "9b", 0.0063, 0.7351, 0.5932], ["Cl", "9b", 0.0623, 0.3597, 0.1083]]}}, "values": {"formation_energy_eV_per_atom": -2.473, "energy_above_hull_meV_per_atom": 45, "cohesive_energy_eV_per_atom": 3.96, "band_gap_eV": 5.96, "gap_is_direct": false, "least_direct_gap_eV": 6.03, "density_g_per_cm3": 2.33, "volume_Å3_per_atom": 33.21, "magnetic_order": "none", "dimensions_of_bonding": 3, "is_polar": true, "nearest_neighbours_Å": {"Y–Cl": 2.64, "K–Cl": 3.04, "Rb–Cl": 3.14}, "neighbours": {"Rb": "6 Cl (3 at 3.14 and 3 at 3.28 Å) [RbCl₆ octahedron, angles 84 to 102°]", "K1": "6 Cl (3 at 3.04 and 3 at 3.21 Å)", "K2": "6 Cl (3 at 3.12 and 3 at 3.20 Å) [KCl₆ octahedron, angles 68 to 110°]", "Y": "6 Cl (3 at 2.64 and 3 at 2.65 Å) [YCl₆ octahedron, angles 85 to 95°]", "Cl1": "1 Y at 2.65 Å, 2 K at 3.04 and 3.20 Å and 1 Rb at 3.14 Å", "Cl2": "1 Y at 2.64 Å, 2 K at 3.12 and 3.21 Å and 1 Rb at 3.28 Å"}, "lowest_mixture_of_other_formulas": [{"formula": "K2YCl5", "space_group": "Pnma", "share_of_atoms": 0.533, "formation_energy_eV_per_atom": -2.572, "structure_is_from": "the Materials Project"}, {"formula": "Rb3YCl6", "space_group": "C2/c", "share_of_atoms": 0.333, "formation_energy_eV_per_atom": -2.525, "structure_is_from": "the Materials Project"}, {"formula": "KCl", "space_group": "Fm-3m", "share_of_atoms": 0.133, "formation_energy_eV_per_atom": -2.288, "structure_is_from": "the Materials Project"}], "energy_above_that_mixture_meV_per_atom": 45}, "notes_on_the_results": {"notes": ["Another structure of this formula, one from the Materials Project in space group Fm-3m, lies 103 meV per atom above the crystal.", "No moments survive from a start with parallel spins.", "The band gap is indirect, from the zone-boundary point k = (0.5, 0, 0.5) to Γ. The least direct gap lies at Γ. Here k is in the reciprocal axes of the conventional cell."], "on_the_method": {"known_error": "On compounds with a large volume per atom in our tests, it missed measured formation enthalpies by 0.06 eV per atom and volumes by 1.7% on average. Its competing phases and elements may have used any of our builds. Put on one zero, their energies agreed within 0.13 meV per atom in nine of ten, but about one magnetic run in fifty ended in another state."}}, "run_times": {"relaxation_and_ground_state": ["The learned potential PET-MAD, first guess at the structure, which DFT may not use (10 atoms): 15 s on 4 vCPUs (Intel Xeon).", "r²SCAN+rVV10 single point, 2 runs (10 atoms): 10 s (3×3×3 k-mesh, spin-polarised) and 14 s (5×5×5 k-mesh) on 4 vCPUs (Intel Xeon).", "r²SCAN+rVV10 relaxation (10 atoms, 3×3×3 k-mesh, 5 steps): 9 s on 4 vCPUs (Intel Xeon).", "r²SCAN+rVV10 single point with band energies, 2 runs (10 atoms, 3×3×3 k-mesh): 7 s (bands at 51 k-points) and 8 s (bands at 55 k-points) on 16 vCPUs (Intel Xeon).", "Together these used 7.2 vCPU-minutes."]}}